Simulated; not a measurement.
{"formula": "Ca4NH5", "space_group": "Immm", "property": "orbital make-up of the electronic states", "method": {"name": "r²SCAN, with Löwdin's projections of the states", "program": "our DFT code", "known_error": "In our tests on 61 crystals, our DFT code and VASP agreed within 0.05 eV on a centre and 1 point on a share nine times in ten, but another choice of orbitals often changes a share by 10 to 60% of itself, and typically moves a centre by 0.1 eV, or by 0.3 for an early metal's d and 0.7 for a metal's p."}, "notes": ["Our DFT code projects the states on free atoms' orbitals, made orthogonal by Löwdin's method, and our own script averages over energy, so counts and shares are approximate.", "A shell's centre is the mean energy of the middle 80% of its filled states, over all its element's atoms, and its marks are the means around their 10% and 90% points. Its count includes its share of the bonds, so a formally empty shell has one too.", "What a shell has below the lowest energy that is counted, as in the 2s bands of N, O and F, is left out, so its count can be short.", "Energies are from the valence-band top, and states are counted down to −12 eV. A shell may have gaps between its marks, so its centre is a mean and needn't be a level. Weight in a distant band can pull a mark far out, and the centre too.", "The shares of the highest filled and the lowest empty state are means over any states that are degenerate with them. Those within 0.3 eV can differ, since a flatter band nearby can outweigh that state.", "The rest of the states lies in shells that aren't named, such as most elements' outer s, or in no orbital, as between the atoms. Most metals' empty p shells aren't projected on, so their neighbours' counts and shares take in part of that weight.", "The empty d shell of Ca is projected on for the shares, and not for the counts.", "The d shell of Ca is wide enough to take in part of the neighbours' states, so its weight in the filled states can be too high.", "The remaining notes are on the crystal's structure and ground state.", "The gap in r²SCAN is typically 20 to 30% too narrow, by our tests."], "values": {"filled_shells": {"N 2p": {"electrons_per_atom": 4.9, "centre_eV": -0.3, "lower_mark_eV": -0.7, "upper_mark_eV": 0.0}, "H 1s": {"electrons_per_atom": 1.6, "centre_eV": -2.41, "lower_mark_eV": -3.7, "upper_mark_eV": -1.4}}, "shares_within_0.3_eV_of_the_valence_band_top_percent": {"N 2p": 71, "Ca 3d": 20, "H 1s": 5, "the rest": 4}, "shares_within_0.3_eV_of_the_conduction_band_bottom_percent": {"Ca 3d": 74, "N 2p": 7, "H 1s": 1, "the rest": 17}, "shares_of_the_highest_filled_state_percent": {"N 2p": 69, "Ca 3d": 21, "H 1s": 7, "the rest": 2}, "shares_of_the_lowest_empty_state_percent": {"Ca 3d": 69, "N 2p": 12, "H 1s": 1, "the rest": 18}}, "structure": {"cell": {"a": 3.588, "b": 6.529, "c": 12.838}, "sites": [["Ca", "4g", 0, 0.2583, 0], ["Ca", "4i", 0, 0, 0.3065], ["N", "2c", 0.5, 0.5, 0], ["H", "2b", 0, 0.5, 0.5], ["H", "8l", 0, 0.2703, 0.1774]], "relaxed_in": "r²SCAN", "starting_structure": "a calculated one from the Alexandria database"}, "ground_state": {"method": "r²SCAN", "program": "our DFT code", "energy_above_hull_meV_per_atom": 52, "magnetic_order": "none"}, "run_times": {"this_property": ["Our DFT code, r²SCAN single point with density of states, 2 runs (10 atoms, 7×7×7 k-mesh, 16×16×16 k-mesh for the density of states): 36 to 38 s each on 16 vCPUs (Intel Xeon).", "Of these, the runs added for the analysis of the shells (methods run: r²SCAN) used 9.6 vCPU-minutes.", "Of these, the runs added for the analysis of the band edges (methods run: r²SCAN) used 10 vCPU-minutes.", "A calculation may also rest on runs that weren't added for it."]}}